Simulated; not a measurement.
{"series": "GaN with 4 Zn on cation sites and 4 X on cation sites, in a cell of 48 formula units, stress-free", "what_changes": "the element X", "about": "These values are gathered from the members' own records, and the series may have further members that aren't given here. A pair of members is compared in the methods that have both. The methods disagree on it if two put it in opposite orders, each by more than any stated margin, and it's otherwise too close to tell if one is within that margin. Signs are counted likewise. A percentage is null where the mean size is within the margin. Agreement between methods doesn't show that they're right.", "quantities": [{"quantity": "the rock salt phase's energy over the wurtzite phase's, in meV per formula unit", "methods_and_checks": ["DFT, from structures that the learned potential PET-MAD proposed. Each semilocal functional has its own relaxations, and any other method is a single point on those of r²SCAN+rVV10. Rock salt's cations are always quasi-random. The nearest checks against measurements follow, for r²SCAN+rVV10. The dopant's share past which rock salt is lower than wurtzite, against where it first appears in films: 33% off on 4 values (mark 25%). This missed our marks. It's 49% against 35 to 40% in AlScN, 37% against 58% in ZnMgO, and 19% against 30% in AlCrN."], "members": [{"member": "Ti", "r²SCAN+rVV10": 715.4, "r²SCAN": 771.1, "PBEsol": 689.1, "LDA": 700.7, "HSE06": 779.4}, {"member": "Zr", "r²SCAN+rVV10": 690.2, "r²SCAN": 745.4, "PBEsol": 660.9, "LDA": 673.6, "HSE06": 749.3}, {"member": "Hf", "r²SCAN+rVV10": 689.6, "r²SCAN": 745.6, "PBEsol": 663.8, "LDA": 677.8, "HSE06": 748.8}, {"member": "Si", "r²SCAN+rVV10": 842.2, "r²SCAN": 895.8, "PBEsol": 798.7, "LDA": 817.1, "HSE06": 894.7}, {"member": "Ge", "r²SCAN+rVV10": 834.5, "r²SCAN": 889.6, "PBEsol": 801.7, "LDA": 820.2, "HSE06": 897.1}, {"member": "Sn", "r²SCAN+rVV10": 783.0, "r²SCAN": 838.6, "PBEsol": 761.4, "LDA": 779.3, "HSE06": 849.0}], "agreement": {"margin": 2.0, "all methods": {"on_each_member's_sign": {"agree": 6, "disagree": 0}, "on_each_pair's_order": {"agree": 13, "disagree": 1, "too_close_to_tell": 1}}, "r²SCAN against r²SCAN+rVV10": {"on_each_member's_sign": {"agree": 6, "disagree": 0}, "on_each_pair's_order": {"agree": 14, "disagree": 0, "too_close_to_tell": 1}, "mean_difference": 55.2, "mean_absolute_difference_as_percent_of_the_mean_size": 7.3, "mean_absolute_difference_in_changes_between_members_as_percent_of_their_mean_size": 1.1}, "PBEsol against r²SCAN+rVV10": {"on_each_member's_sign": {"agree": 6, "disagree": 0}, "on_each_pair's_order": {"agree": 13, "disagree": 1, "too_close_to_tell": 1}, "mean_difference": -29.9, "mean_absolute_difference_as_percent_of_the_mean_size": 3.9, "mean_absolute_difference_in_changes_between_members_as_percent_of_their_mean_size": 10.6}, "LDA against r²SCAN+rVV10": {"on_each_member's_sign": {"agree": 6, "disagree": 0}, "on_each_pair's_order": {"agree": 13, "disagree": 1, "too_close_to_tell": 1}, "mean_difference": -14.4, "mean_absolute_difference_as_percent_of_the_mean_size": 1.9, "mean_absolute_difference_in_changes_between_members_as_percent_of_their_mean_size": 9.6}, "HSE06 against r²SCAN+rVV10": {"on_each_member's_sign": {"agree": 6, "disagree": 0}, "on_each_pair's_order": {"agree": 13, "disagree": 1, "too_close_to_tell": 1}, "mean_difference": 60.6, "mean_absolute_difference_as_percent_of_the_mean_size": 8.0, "mean_absolute_difference_in_changes_between_members_as_percent_of_their_mean_size": 6.8}}}, {"quantity": "the wurtzite phase's gap, in eV", "methods_and_checks": ["DFT, from structures that the learned potential PET-MAD proposed. Each semilocal functional has its own relaxations, and any other method is a single point on those of r²SCAN+rVV10. The gap counts a defect's level. The nearest checks against measurements follow. The HSE06 gap, against AlScN, AlBN, AlYN and ZnMgO films: 12% off on 13 values (mark 10%); the changes are 39% off; 7 of 8 go the right way. This missed our marks."], "members": [{"member": "Ti", "r²SCAN+rVV10": 1.88, "r²SCAN": 1.9, "PBEsol": 1.61, "LDA": 1.56, "HSE06": 2.79}, {"member": "Zr", "r²SCAN+rVV10": 2.05, "r²SCAN": 2.06, "PBEsol": 1.61, "LDA": 1.8, "HSE06": 2.92}, {"member": "Hf", "r²SCAN+rVV10": 2.03, "r²SCAN": 2.03, "PBEsol": 1.58, "LDA": 1.79, "HSE06": 2.91}, {"member": "Si", "r²SCAN+rVV10": 1.99, "r²SCAN": 2.0, "PBEsol": 1.53, "LDA": 1.75, "HSE06": 2.92}, {"member": "Ge", "r²SCAN+rVV10": 1.73, "r²SCAN": 1.73, "PBEsol": 1.28, "LDA": 1.49, "HSE06": 2.66}, {"member": "Sn", "r²SCAN+rVV10": 1.42, "r²SCAN": 1.43, "PBEsol": 1.01, "LDA": 1.16, "HSE06": 2.31}], "agreement": {"margin": 0.03, "all methods": {"on_each_member's_sign": {"agree": 6, "disagree": 0}, "on_each_pair's_order": {"agree": 9, "disagree": 1, "too_close_to_tell": 5}}, "r²SCAN against r²SCAN+rVV10": {"on_each_member's_sign": {"agree": 6, "disagree": 0}, "on_each_pair's_order": {"agree": 13, "disagree": 0, "too_close_to_tell": 2}, "mean_difference": 0.00833, "mean_absolute_difference_as_percent_of_the_mean_size": 0.5, "mean_absolute_difference_in_changes_between_members_as_percent_of_their_mean_size": 3.1}, "PBEsol against r²SCAN+rVV10": {"on_each_member's_sign": {"agree": 6, "disagree": 0}, "on_each_pair's_order": {"agree": 11, "disagree": 1, "too_close_to_tell": 3}, "mean_difference": -0.413, "mean_absolute_difference_as_percent_of_the_mean_size": 22.3, "mean_absolute_difference_in_changes_between_members_as_percent_of_their_mean_size": 26.0}, "LDA against r²SCAN+rVV10": {"on_each_member's_sign": {"agree": 6, "disagree": 0}, "on_each_pair's_order": {"agree": 14, "disagree": 0, "too_close_to_tell": 1}, "mean_difference": -0.258, "mean_absolute_difference_as_percent_of_the_mean_size": 14.0, "mean_absolute_difference_in_changes_between_members_as_percent_of_their_mean_size": 11.3}, "HSE06 against r²SCAN+rVV10": {"on_each_member's_sign": {"agree": 6, "disagree": 0}, "on_each_pair's_order": {"agree": 12, "disagree": 0, "too_close_to_tell": 3}, "mean_difference": 0.902, "mean_absolute_difference_as_percent_of_the_mean_size": 48.7, "mean_absolute_difference_in_changes_between_members_as_percent_of_their_mean_size": 11.3}}}, {"quantity": "the barrier to uniform reversal by the layered hexagonal structure, in meV per formula unit", "methods_and_checks": ["DFT, from structures that the learned potential PET-MAD proposed. Each semilocal functional has its own relaxations, and any other method is a single point on those of r²SCAN+rVV10. A barrier is its top over the starting state, so it leaves out the larger climb from any lower structure on the way. Barriers have no measured values. The nearest checks against measurements follow, for r²SCAN+rVV10. The steepest slope of a uniform reversal's energy against its polarisation, in stress-free cells, against alloy films' coercive fields: 4.0 times as large on 9 values (mark 50%). This missed our marks. In clamped AlScN it's 6 times. Films switch by nuclei and moving walls. That slope's relative changes, against those of coercive fields: the changes are 39% off; 12 of 14 go the right way. This met our marks."], "members": [{"member": "Ti", "r²SCAN+rVV10": 373.6, "r²SCAN": 380.9, "PBEsol": 353.1, "LDA": 365.6, "HSE06": 377.2}, {"member": "Zr", "r²SCAN+rVV10": 362.2, "r²SCAN": 368.2, "PBEsol": 342.2, "LDA": 355.8, "HSE06": 361.8}, {"member": "Hf", "r²SCAN+rVV10": 363.5, "r²SCAN": 370.0, "PBEsol": 344.7, "LDA": 358.3, "HSE06": 363.9}, {"member": "Si", "r²SCAN+rVV10": 461.7, "r²SCAN": 468.3, "PBEsol": 433.4, "LDA": 449.9, "HSE06": 462.9}, {"member": "Ge", "r²SCAN+rVV10": 455.0, "r²SCAN": 461.2, "PBEsol": 431.2, "LDA": 448.1, "HSE06": 456.6}, {"member": "Sn", "r²SCAN+rVV10": 422.8, "r²SCAN": 428.1, "PBEsol": 405.1, "LDA": 421.4, "HSE06": 423.9}], "agreement": {"margin": 2.0, "all methods": {"on_each_member's_sign": {"agree": 6, "disagree": 0}, "on_each_pair's_order": {"agree": 13, "disagree": 0, "too_close_to_tell": 2}}, "r²SCAN against r²SCAN+rVV10": {"on_each_member's_sign": {"agree": 6, "disagree": 0}, "on_each_pair's_order": {"agree": 14, "disagree": 0, "too_close_to_tell": 1}, "mean_difference": 6.32, "mean_absolute_difference_as_percent_of_the_mean_size": 1.6, "mean_absolute_difference_in_changes_between_members_as_percent_of_their_mean_size": 1.5}, "PBEsol against r²SCAN+rVV10": {"on_each_member's_sign": {"agree": 6, "disagree": 0}, "on_each_pair's_order": {"agree": 14, "disagree": 0, "too_close_to_tell": 1}, "mean_difference": -21.5, "mean_absolute_difference_as_percent_of_the_mean_size": 5.3, "mean_absolute_difference_in_changes_between_members_as_percent_of_their_mean_size": 8.3}, "LDA against r²SCAN+rVV10": {"on_each_member's_sign": {"agree": 6, "disagree": 0}, "on_each_pair's_order": {"agree": 13, "disagree": 0, "too_close_to_tell": 2}, "mean_difference": -6.62, "mean_absolute_difference_as_percent_of_the_mean_size": 1.6, "mean_absolute_difference_in_changes_between_members_as_percent_of_their_mean_size": 7.4}, "HSE06 against r²SCAN+rVV10": {"on_each_member's_sign": {"agree": 6, "disagree": 0}, "on_each_pair's_order": {"agree": 14, "disagree": 0, "too_close_to_tell": 1}, "mean_difference": 1.25, "mean_absolute_difference_as_percent_of_the_mean_size": 0.3, "mean_absolute_difference_in_changes_between_members_as_percent_of_their_mean_size": 2.9}}}, {"quantity": "the barrier on the lowest free path found, in meV per formula unit", "methods_and_checks": ["DFT, from structures that the learned potential PET-MAD proposed. Each semilocal functional has its own relaxations, and any other method is a single point on those of r²SCAN+rVV10. A barrier is its top over the starting state, so it leaves out the larger climb from any lower structure on the way. On a free path the rows of atoms needn't reverse in step, so its barrier depends on the cell's size. The main method is r²SCAN+rVV10. The other methods have only the saddle that is highest in the main one. Barriers have no measured values. The nearest checks against measurements follow, for r²SCAN+rVV10. The steepest slope of a uniform reversal's energy against its polarisation, in stress-free cells, against alloy films' coercive fields: 4.0 times as large on 9 values (mark 50%). This missed our marks. In clamped AlScN it's 6 times. Films switch by nuclei and moving walls. That slope's relative changes, against those of coercive fields: the changes are 39% off; 12 of 14 go the right way. This met our marks."], "members": [{"member": "Ti", "r²SCAN+rVV10": 104.5, "r²SCAN": 98.9, "PBEsol": 97.5, "LDA": 104.2, "HSE06": 95.1}, {"member": "Zr", "r²SCAN+rVV10": 107.1, "r²SCAN": 101.0, "PBEsol": 100.6, "LDA": 107.7, "HSE06": 97.5}, {"member": "Hf", "r²SCAN+rVV10": 102.5, "r²SCAN": 96.8, "PBEsol": 96.0, "LDA": 102.7, "HSE06": 93.0}, {"member": "Si", "r²SCAN+rVV10": 108.4, "r²SCAN": 102.2, "PBEsol": 102.0, "LDA": 109.5, "HSE06": 98.3}, {"member": "Ge", "r²SCAN+rVV10": 114.0, "r²SCAN": 107.9, "PBEsol": 106.7, "LDA": 114.4, "HSE06": 104.2}, {"member": "Sn", "r²SCAN+rVV10": 114.6, "r²SCAN": 108.5, "PBEsol": 107.5, "LDA": 115.2, "HSE06": 104.9}], "agreement": {"margin": 2.0, "all methods": {"on_each_member's_sign": {"agree": 6, "disagree": 0}, "on_each_pair's_order": {"agree": 12, "disagree": 0, "too_close_to_tell": 3}}, "r²SCAN against r²SCAN+rVV10": {"on_each_member's_sign": {"agree": 6, "disagree": 0}, "on_each_pair's_order": {"agree": 12, "disagree": 0, "too_close_to_tell": 3}, "mean_difference": -5.97, "mean_absolute_difference_as_percent_of_the_mean_size": 5.5, "mean_absolute_difference_in_changes_between_members_as_percent_of_their_mean_size": 4.7}, "PBEsol against r²SCAN+rVV10": {"on_each_member's_sign": {"agree": 6, "disagree": 0}, "on_each_pair's_order": {"agree": 12, "disagree": 0, "too_close_to_tell": 3}, "mean_difference": -6.8, "mean_absolute_difference_as_percent_of_the_mean_size": 6.3, "mean_absolute_difference_in_changes_between_members_as_percent_of_their_mean_size": 7.5}, "LDA against r²SCAN+rVV10": {"on_each_member's_sign": {"agree": 6, "disagree": 0}, "on_each_pair's_order": {"agree": 12, "disagree": 0, "too_close_to_tell": 3}, "mean_difference": 0.433, "mean_absolute_difference_as_percent_of_the_mean_size": 0.5, "mean_absolute_difference_in_changes_between_members_as_percent_of_their_mean_size": 9.3}, "HSE06 against r²SCAN+rVV10": {"on_each_member's_sign": {"agree": 6, "disagree": 0}, "on_each_pair's_order": {"agree": 12, "disagree": 0, "too_close_to_tell": 3}, "mean_difference": -9.68, "mean_absolute_difference_as_percent_of_the_mean_size": 8.9, "mean_absolute_difference_in_changes_between_members_as_percent_of_their_mean_size": 5.0}}}, {"quantity": "the polarisation that reverses by the layered hexagonal structure, in μC/cm²", "methods_and_checks": ["DFT, from structures that the learned potential PET-MAD proposed. Each semilocal functional has its own relaxations, and any other method is a single point on those of r²SCAN+rVV10. The nearest checks against measurements follow, for r²SCAN+rVV10. The polarisation, against the remanent one of AlScN, AlBN, AlYN, AlGdN, GaScN and ZnMgO films: 7% off on 15 values (mark 10%); the changes are 37% off; 6 of 6 go the right way. This met our marks."], "members": [{"member": "Ti", "r²SCAN+rVV10": 131.8, "r²SCAN": 131.2, "PBEsol": 131.6, "LDA": 134.2}, {"member": "Zr", "r²SCAN+rVV10": 126.6, "r²SCAN": 126.2, "PBEsol": 126.4, "LDA": 128.8}, {"member": "Hf", "r²SCAN+rVV10": 127.5, "r²SCAN": 127.0, "PBEsol": 127.3, "LDA": 129.9}, {"member": "Si", "r²SCAN+rVV10": 135.7, "r²SCAN": 135.0, "PBEsol": 135.3, "LDA": 138.1}, {"member": "Ge", "r²SCAN+rVV10": 134.2, "r²SCAN": 133.5, "PBEsol": 133.8, "LDA": 136.6}, {"member": "Sn", "r²SCAN+rVV10": 130.7, "r²SCAN": 130.0, "PBEsol": 130.4, "LDA": 133.2}], "agreement": {"margin": 0.3, "all methods": {"on_each_member's_sign": {"agree": 6, "disagree": 0}, "on_each_pair's_order": {"agree": 15, "disagree": 0}}, "r²SCAN against r²SCAN+rVV10": {"on_each_member's_sign": {"agree": 6, "disagree": 0}, "on_each_pair's_order": {"agree": 15, "disagree": 0}, "mean_difference": -0.6, "mean_absolute_difference_as_percent_of_the_mean_size": 0.5, "mean_absolute_difference_in_changes_between_members_as_percent_of_their_mean_size": 3.3}, "PBEsol against r²SCAN+rVV10": {"on_each_member's_sign": {"agree": 6, "disagree": 0}, "on_each_pair's_order": {"agree": 15, "disagree": 0}, "mean_difference": -0.283, "mean_absolute_difference_as_percent_of_the_mean_size": 0.2, "mean_absolute_difference_in_changes_between_members_as_percent_of_their_mean_size": 2.5}, "LDA against r²SCAN+rVV10": {"on_each_member's_sign": {"agree": 6, "disagree": 0}, "on_each_pair's_order": {"agree": 15, "disagree": 0}, "mean_difference": 2.38, "mean_absolute_difference_as_percent_of_the_mean_size": 1.8, "mean_absolute_difference_in_changes_between_members_as_percent_of_their_mean_size": 2.2}}}]}